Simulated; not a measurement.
{"material": "amorphous Sc₀.₆La₀.₄O₁.₅ on monolayer MoS₂", "family": "amorphous insulators on monolayer channels", "design": {"channel": "MoS2", "host": "Sc", "guest": "La", "share": 0.4, "nitrogen": 0}, "what": "band alignment of amorphous Sc₀.₆La₀.₄O₁.₅ and monolayer MoS₂, as the mean of 15 stacks", "method": "A stack is periodic, with one perfect trigonal prismatic sheet of 12 formula units between the two faces of a film of the insulator. The film was melted and quenched alone by the learned potential PET-MAD, with every mass set to 25 u, and four hydrogens on each face, which extra anions balance (two H₂O in an oxide). Restraints kept it within 21 Å, the anions apart, and each hydrogen on an anion near its face. That potential, with D3's dispersion, laid the sheet on the film and set the stack's height. Then r²SCAN+rVV10 relaxed its atoms for up to about eight steps at Γ, and r²SCAN at one other k-point lined up the sheet and the film's middle by the potentials at their atoms. The insulator's edges are medians over 6 cells of the glass alone, which PET-MAD quenched and r²SCAN relaxed. They are from PBE0 with 1/ε∞ of exact exchange, in one snapshot of PET-MAD's zero-point and 300 K vibrations. The sheet is cut from the 2H crystal, as r²SCAN+rVV10 relaxes that. Its edges are the free sheet's in HSE06, each moved as spin–orbit coupling moves r²SCAN's. The code is our DFT code, but for the crystal, the spin–orbit shifts and the glass's ε∞, which are VASP's. The optical permittivity is from r²SCAN in VASP.", "check_against_measurements": {"summary": "This method failed its check, against 20 barriers for holes by photoemission on MoS₂ and WS₂ of one or more layers. A change of insulator was 1.31 eV off (root mean square), where 0.5 was allowed and predicting no change gives 1.28. The values were 1.0 eV off, and the worst, one each of TiO₂ and ZnO, 2.5 eV. Three changes of channel on silica were 0.95 eV off, against 0.57. Six conduction edges by internal photoemission were from 0.4 eV too low to 1.4 eV too high. These figures are from before hydrogen was tethered to the anions in the melt. The channel's gap, which the barrier for electrons subtracts, is unchecked, as are the density, the permittivity and the bonds.", "properties": {}}, "caveats": ["The barriers rest on the dipoles of the film's faces, which the potential and the assumed amount of hydrogen set, and the standard errors leave that out. The potential feels no long-range field, and nothing keeps a film unpolarised. So a stack's barriers are for the film's middle, between faces whose own can differ by 2 eV. An insulator that is grown on a sheet may meet it quite differently, and its screening of the sheet's gap isn't included.", "A stack has a gap if r²SCAN gives it over 0.3 eV at its one k-point. The others are averaged in, and the mean is unsound if they are the majority.", "By our own rule, a cell is partly crystallised if its cations' strongest Bragg peak is over half a perfect crystal's. Glassy ones have 0.15 to 0.4 of it, and some lie between.", "The hybrid's gaps of these glasses can miss those of real films by about 2 eV either way. Silica's is 9.9 eV against a measured 8.9 (Afanas'ev and Stesmans, 2000).", "The quick quench leaves defects in some films, such as molecules of water, or silicon with under four anions."], "percent_of_stacks_with_a_gap": 100.0, "channel_gap_ev": 2.088, "values": {"electron_barrier_ev": 3.569, "hole_barrier_ev": -0.037, "insulator_gap_ev": 5.62, "density_g_cm3": 4.844, "optical_permittivity": 4.187}, "standard_errors_of_sampling": {"electron_barrier_ev": 0.079, "hole_barrier_ev": 0.075, "insulator_gap_ev": 0.105, "density_g_cm3": 0.031, "optical_permittivity": 0.023}, "standard_deviation_between_stacks_ev": 0.198, "with_the_glass_edges_from": {"r2scan": {"electron_barrier_ev": 2.987, "hole_barrier_ev": -0.861}, "hse06": {"electron_barrier_ev": 3.368, "hole_barrier_ev": -0.189}, "dielectric_dependent_pbe0_at_rest": {"electron_barrier_ev": 3.692, "hole_barrier_ev": 0.141}}, "partly_crystallised_but_counted_with_the_rest": {"stacks": "0 of 15", "cells_of_the_glass": "0 of 6"}, "estimate_for_four_sheets": {"how": "No such stack was calculated. Four free sheets' edges are placed by the potentials at their outermost sheet's atoms, in the monolayer's line-up. They are from a 6×6 k-mesh, which can widen the gap by about 0.1 eV.", "electron_barrier_ev": 3.577, "hole_barrier_ev": 0.503, "channel_gap_ev": 1.541}, "definitions": "The barrier for holes is the channel's valence edge less the insulator's, and that for electrons is the insulator's conduction edge less the channel's. By our own rule, the glass's valence edge passes over one filled level for every 20 anions, which in oxides usually puts it 0.2 to 0.7 eV under the highest, and with nitrogen can put it further. Its conduction edge passes over up to as many empty levels that are spread over fewer than ten atoms.", "run_times": ["r²SCAN and HSE06 on the channel in our DFT code, 2 runs (3 to 12 atoms): 8 to 30 s each on 16 vCPUs (AMD EPYC, Intel Xeon).", "melt, quench and vibrations of the glass with PET-MAD, 6 runs (100 atoms): 1,692 to 2,012 s each on 4 vCPUs (AMD EPYC).", "r²SCAN relaxation of the glass in our DFT code, 6 runs (100 atoms): 200 to 399 s each on 16 vCPUs (AMD EPYC, Intel Xeon).", "levels of the glass in our DFT code, once with HSE06 and twice with dielectric-dependent PBE0, 6 runs (100 atoms): 235 to 506 s each on 16 vCPUs (AMD EPYC, Intel Xeon).", "melt and quench of the film with PET-MAD, 16 runs (122 atoms): 839 to 2,504 s each on 4 vCPUs (AMD EPYC, Intel Xeon).", "relaxation of the sheet on the film with PET-MAD and D3, 16 runs (158 atoms): 248 to 758 s each on 4 vCPUs (AMD EPYC, Intel Xeon).", "r²SCAN+rVV10 relaxation of the stack in our DFT code, 15 runs (158 atoms): 78 to 184 s each on 16 vCPUs (AMD EPYC, Intel Xeon).", "r²SCAN+rVV10 relaxation of the stack in our DFT code, with no result as it stopped with an error, 2 runs: 358 to 585 s each on 16 vCPUs (AMD EPYC)."]}